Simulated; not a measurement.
{"material": "amorphous Hf₀.₈Al₀.₂O₁.₉ on monolayer WSe₂", "family": "amorphous insulators on monolayer channels", "design": {"channel": "WSe2", "host": "Hf", "guest": "Al", "share": 0.2, "nitrogen": 0}, "what": "one cell of amorphous Hf₀.₈Al₀.₂O₁.₉", "formula": "Al8Hf32O76", "method": "Quenched from the melt with the learned potential PET-MAD, which also gave the vibrations, and relaxed with its cell in r²SCAN (our DFT code). The gap with vibrations is from one snapshot, so its difference from the gap at rest is noisy. A gap is at Γ. It passes over one filled level for every 20 anions, and up to as many empty ones that are spread over fewer than ten atoms. The optical permittivity is from r²SCAN in VASP.", "check_against_measurements": {"summary": "This method failed its check, against 20 barriers for holes by photoemission on MoS₂ and WS₂ of one or more layers. A change of insulator was 1.31 eV off (root mean square), where 0.5 was allowed and predicting no change gives 1.28. The values were 1.0 eV off, and the worst, one each of TiO₂ and ZnO, 2.5 eV. Three changes of channel on silica were 0.95 eV off, against 0.57. Six conduction edges by internal photoemission were from 0.4 eV too low to 1.4 eV too high. These figures are from before hydrogen was tethered to the anions in the melt. The channel's gap, which the barrier for electrons subtracts, is unchecked, as are the density, the permittivity and the bonds.", "properties": {}}, "caveats": ["By our own rule, a cell is partly crystallised if its cations' strongest Bragg peak is over half a perfect crystal's. Glassy ones have 0.15 to 0.4 of it, and some lie between.", "The hybrid's gaps of these glasses can miss those of real films by about 2 eV either way. Silica's is 9.9 eV against a measured 8.9 (Afanas'ev and Stesmans, 2000)."], "quench_ps": 13.8, "partly_crystallised": false, "density_g_cm3": 7.706, "optical_permittivity_zz": 3.814, "gap_ev": {"r2scan": 4.572, "hse06": 5.661, "dielectric_dependent_pbe0": 6.54, "dielectric_dependent_pbe0_with_vibrations": 6.411}, "cations": {"Al": {"anions_around": 4.0, "median_bond_angstrom": 1.783}, "Hf": {"anions_around": 6.156, "median_bond_angstrom": 2.097}}, "largest_force_left_ev_angstrom": 0.04, "structure_from_learned_potential": {"lattice_angstrom": [[11.543, 0.0, 0.0], [0.0, 11.543, 0.0], [0.0, 0.0, 11.543]], "sites_fractional": [["O", 0.6176, 0.1752, 0.3747], ["O", 0.8374, 0.0589, 0.441], ["O", 0.9571, 0.6347, 0.5778], ["O", 0.2634, 0.3309, 0.5524], ["Hf", 0.3152, 0.4878, 0.4803], ["Hf", 0.1702, 0.937, 0.5216], ["Al", 0.6304, 0.6424, 0.9143], ["Hf", 0.8222, 0.2771, 0.1111], ["O", 0.2165, 0.5628, 0.0105], ["O", 0.9041, 0.4398, 0.1598], ["O", 0.9949, 0.9082, 0.4807], ["Hf", 0.5058, 0.8924, 0.9136], ["O", 0.8452, 0.4313, 0.6891], ["O", 0.12, 0.4702, 0.217], ["Al", 0.7673, 0.152, 0.3431], ["Hf", 0.8792, 0.9093, 0.3426], ["Al", 0.696, 0.6835, 0.4464], ["O", 0.0713, 0.3265, 0.7838], ["O", 0.3103, 0.3764, 0.8276], ["Hf", 0.0743, 0.1657, 0.7361], ["O", 0.6245, 0.8835, 0.1734], ["Hf", 0.2086, 0.9821, 0.9714], ["O", 0.47, 0.7915, 0.0525], ["Hf", 0.3226, 0.2375, 0.9463], ["O", 0.0267, 0.6685, 0.3362], ["O", 0.8015, 0.9329, 0.6958], ["Hf", 0.4874, 0.5772, 0.2799], ["O", 0.6484, 0.6669, 0.295], ["O", 0.3987, 0.5781, 0.1285], ["O", 0.4622, 0.9434, 0.3784], ["O", 0.2337, 0.8119, 0.4131], ["O", 0.3446, 0.4511, 0.3066], ["O", 0.6983, 0.6491, 0.0577], ["Hf", 0.3826, 0.6167, 0.7659], ["O", 0.7597, 0.584, 0.8636], ["O", 0.385, 0.4924, 0.6448], ["O", 0.7705, 0.1665, 0.7633], ["O", 0.2898, 0.8964, 0.1151], ["O", 0.4283, 0.1965, 0.8005], ["Hf", 0.5005, 0.0813, 0.4703], ["Hf", 0.6395, 0.8396, 0.6686], ["Hf", 0.3527, 0.0371, 0.7347], ["O", 0.4248, 0.7491, 0.2854], ["Hf", 0.782, 0.0846, 0.6026], ["O", 0.9397, 0.1876, 0.6273], ["O", 0.9819, 0.4405, 0.4302], ["O", 0.8108, 0.7896, 0.4479], ["O", 0.9788, 0.5253, 0.8849], ["Hf", 0.6698, 0.0461, 0.1102], ["O", 0.1799, 0.043, 0.3692], ["Hf", 0.2758, 0.4466, 0.1349], ["Hf", 0.5016, 0.2503, 0.2298], ["Hf", 0.8258, 0.0303, 0.8766], ["O", 0.9658, 0.6577, 0.0865], ["O", 0.1258, 0.8119, 0.9702], ["O", 0.5235, 0.3441, 0.5512], ["O", 0.199, 0.5974, 0.7754], ["O", 0.8111, 0.1268, 0.0179], ["Hf", 0.8529, 0.5352, 0.0098], ["Al", 0.0338, 0.5761, 0.4628], ["O", 0.4099, 0.7302, 0.6439], ["Hf", 0.975, 0.8399, 0.0752], ["O", 0.7881, 0.3785, 0.9836], ["Hf", 0.3999, 0.3174, 0.6726], ["O", 0.8574, 0.8859, 0.9688], ["O", 0.7435, 0.2561, 0.5552], ["O", 0.3832, 0.0173, 0.9267], ["O", 0.5059, 0.5705, 0.8734], ["Hf", 0.1155, 0.0981, 0.2015], ["O", 0.0571, 0.0022, 0.0643], ["O", 0.1725, 0.1021, 0.5992], ["O", 0.4388, 0.6072, 0.444], ["Hf", 0.926, 0.8018, 0.61], ["Hf", 0.4103, 0.7874, 0.4755], ["O", 0.193, 0.3445, 0.0106], ["O", 0.2395, 0.127, 0.0869], ["Al", 0.8335, 0.2882, 0.6805], ["O", 0.1102, 0.8169, 0.6323], ["O", 0.6122, 0.7741, 0.8338], ["O", 0.6428, 0.992, 0.9455], ["O", 0.8194, 0.2897, 0.3109], ["Hf", 0.147, 0.4536, 0.874], ["Al", 0.0582, 0.6061, 0.1941], ["Hf", 0.8772, 0.5854, 0.7392], ["Al", 0.1308, 0.7837, 0.3078], ["Hf", 0.9983, 0.3561, 0.2889], ["Hf", 0.1454, 0.7662, 0.7971], ["O", 0.6993, 0.5357, 0.4798], ["O", 0.8392, 0.8098, 0.2008], ["O", 0.6258, 0.0113, 0.5709], ["O", 0.9858, 0.0534, 0.827], ["Hf", 0.3022, 0.7174, 0.0535], ["O", 0.9703, 0.7439, 0.7785], ["O", 0.1448, 0.2564, 0.3212], ["Hf", 0.2418, 0.1915, 0.4472], ["O", 0.5015, 0.0731, 0.1667], ["O", 0.038, 0.8991, 0.2534], ["O", 0.3418, 0.9388, 0.5693], ["O", 0.4018, 0.3133, 0.0999], ["O", 0.181, 0.5774, 0.4909], ["Al", 0.7013, 0.7486, 0.1749], ["O", 0.3923, 0.1507, 0.5896], ["O", 0.7655, 0.7146, 0.6602], ["O", 0.2131, 0.1365, 0.8522], ["O", 0.4967, 0.9386, 0.7426], ["Hf", 0.4472, 0.9006, 0.2025], ["O", 0.9836, 0.2081, 0.1742], ["O", 0.3923, 0.1883, 0.3595], ["Hf", 0.6588, 0.3763, 0.4544], ["O", 0.329, 0.7517, 0.8815], ["O", 0.5696, 0.4042, 0.2984], ["O", 0.5893, 0.7777, 0.5124], ["O", 0.1763, 0.7071, 0.1853], ["O", 0.6571, 0.2249, 0.1476], ["O", 0.7915, 0.0408, 0.2388], ["O", 0.2187, 0.9308, 0.7927]]}, "structure_after_r2scan": {"lattice_angstrom": [[11.573, 0.029, 0.006], [0.029, 11.639, 0.123], [0.006, 0.123, 11.429]], "sites_fractional": [["O", 0.6147, 0.1706, 0.3782], ["O", 0.8442, 0.0642, 0.4396], ["O", 0.956, 0.6354, 0.5763], ["O", 0.2689, 0.3275, 0.5516], ["Hf", 0.313, 0.4875, 0.4815], ["Hf", 0.1718, 0.9378, 0.5216], ["Al", 0.6305, 0.645, 0.9131], ["Hf", 0.821, 0.2797, 0.1131], ["O", 0.2104, 0.5609, 0.0156], ["O", 0.9113, 0.4379, 0.157], ["O", 0.997, 0.9063, 0.479], ["Hf", 0.5177, 0.899, 0.9132], ["O", 0.8478, 0.4305, 0.6894], ["O", 0.1211, 0.4713, 0.2231], ["Al", 0.7636, 0.1529, 0.3427], ["Hf", 0.8779, 0.9119, 0.3435], ["Al", 0.6924, 0.687, 0.4497], ["O", 0.0711, 0.3256, 0.7866], ["O", 0.3093, 0.3763, 0.8299], ["Hf", 0.0791, 0.1685, 0.7362], ["O", 0.6222, 0.8843, 0.1561], ["Hf", 0.207, 0.9815, 0.9696], ["O", 0.4656, 0.7922, 0.0442], ["Hf", 0.3223, 0.2387, 0.95], ["O", 0.0229, 0.6655, 0.3357], ["O", 0.8102, 0.9362, 0.6958], ["Hf", 0.4875, 0.5762, 0.2787], ["O", 0.6445, 0.6741, 0.2967], ["O", 0.398, 0.5744, 0.1272], ["O", 0.4702, 0.9346, 0.3713], ["O", 0.2311, 0.8116, 0.4139], ["O", 0.3474, 0.4478, 0.3091], ["O", 0.697, 0.6514, 0.0587], ["Hf", 0.3741, 0.6128, 0.7633], ["O", 0.7587, 0.585, 0.8633], ["O", 0.3842, 0.4893, 0.6449], ["O", 0.7775, 0.1689, 0.7603], ["O", 0.2874, 0.8942, 0.1136], ["O", 0.4305, 0.196, 0.807], ["Hf", 0.4964, 0.0684, 0.4715], ["Hf", 0.6489, 0.8436, 0.6689], ["Hf", 0.3545, 0.0381, 0.7372], ["O", 0.4201, 0.7466, 0.2766], ["Hf", 0.7849, 0.0872, 0.6002], ["O", 0.947, 0.1881, 0.6236], ["O", 0.9774, 0.4361, 0.4318], ["O", 0.8031, 0.797, 0.4506], ["O", 0.9755, 0.5202, 0.8891], ["Hf", 0.6691, 0.0508, 0.1072], ["O", 0.1768, 0.0448, 0.3699], ["Hf", 0.275, 0.4439, 0.1383], ["Hf", 0.5034, 0.2489, 0.233], ["Hf", 0.8314, 0.0369, 0.8782], ["O", 0.9627, 0.6594, 0.0874], ["O", 0.1212, 0.8158, 0.9687], ["O", 0.5293, 0.3495, 0.5542], ["O", 0.1912, 0.5919, 0.7741], ["O", 0.8138, 0.1323, 0.0191], ["Hf", 0.8499, 0.5379, 0.0134], ["Al", 0.0288, 0.5709, 0.4625], ["O", 0.377, 0.7277, 0.6369], ["Hf", 0.9747, 0.8408, 0.0771], ["O", 0.7751, 0.3867, 0.9926], ["Hf", 0.4059, 0.3162, 0.6742], ["O", 0.857, 0.8908, 0.9706], ["O", 0.7494, 0.2581, 0.5511], ["O", 0.3842, 0.0086, 0.9258], ["O", 0.5062, 0.5795, 0.8667], ["Hf", 0.1149, 0.0974, 0.2009], ["O", 0.0569, 0.0026, 0.0664], ["O", 0.1791, 0.1001, 0.6013], ["O", 0.4356, 0.6069, 0.4416], ["Hf", 0.9287, 0.8011, 0.612], ["Hf", 0.407, 0.7844, 0.4706], ["O", 0.1917, 0.343, 0.016], ["O", 0.2399, 0.1251, 0.0858], ["Al", 0.8418, 0.2889, 0.6748], ["O", 0.1096, 0.8206, 0.635], ["O", 0.6213, 0.7797, 0.8358], ["O", 0.6474, 0.0055, 0.9377], ["O", 0.8164, 0.2901, 0.3083], ["Hf", 0.1439, 0.4523, 0.8772], ["Al", 0.0584, 0.6053, 0.1929], ["Hf", 0.8779, 0.5829, 0.7403], ["Al", 0.1265, 0.7802, 0.3108], ["Hf", 0.0005, 0.3543, 0.2902], ["Hf", 0.1469, 0.7641, 0.7985], ["O", 0.6996, 0.539, 0.4793], ["O", 0.8367, 0.8125, 0.2028], ["O", 0.6319, 0.0087, 0.5689], ["O", 0.9929, 0.0584, 0.8326], ["Hf", 0.3013, 0.7146, 0.0553], ["O", 0.9719, 0.738, 0.78], ["O", 0.1499, 0.2588, 0.3205], ["Hf", 0.2445, 0.1906, 0.4476], ["O", 0.5013, 0.0742, 0.1637], ["O", 0.0359, 0.8961, 0.2546], ["O", 0.3494, 0.948, 0.5559], ["O", 0.4016, 0.3118, 0.1024], ["O", 0.1759, 0.5712, 0.4894], ["Al", 0.701, 0.7521, 0.1732], ["O", 0.4016, 0.1516, 0.5937], ["O", 0.7689, 0.7167, 0.6619], ["O", 0.2185, 0.1351, 0.8513], ["O", 0.4968, 0.9345, 0.7398], ["Hf", 0.4463, 0.9, 0.1953], ["O", 0.9837, 0.2073, 0.1786], ["O", 0.3932, 0.1797, 0.3597], ["Hf", 0.6624, 0.3805, 0.4541], ["O", 0.3154, 0.7382, 0.8812], ["O", 0.5716, 0.4049, 0.2979], ["O", 0.5829, 0.7715, 0.5237], ["O", 0.1735, 0.7075, 0.1865], ["O", 0.6574, 0.225, 0.1503], ["O", 0.7832, 0.0391, 0.2419], ["O", 0.2223, 0.9295, 0.791]]}, "run_times": ["r²SCAN and HSE06 on the channel in our DFT code, 2 runs (3 to 12 atoms): 24 to 45 s each on 16 vCPUs (AMD EPYC, Intel Xeon).", "melt, quench and vibrations of the glass with PET-MAD, 6 runs (116 atoms): 1,861 to 2,797 s each on 4 vCPUs (AMD EPYC).", "r²SCAN relaxation of the glass in our DFT code, 6 runs (116 atoms): 190 to 754 s each on 16 vCPUs (AMD EPYC, Intel Xeon).", "levels of the glass in our DFT code, once with HSE06 and twice with dielectric-dependent PBE0, 6 runs (116 atoms): 586 to 992 s each on 16 vCPUs (AMD EPYC, Intel Xeon).", "melt and quench of the film with PET-MAD, 16 runs (128 atoms): 2,129 to 2,770 s each on 4 vCPUs (AMD EPYC).", "relaxation of the sheet on the film with PET-MAD and D3, 16 runs (164 atoms): 267 to 908 s each on 4 vCPUs (AMD EPYC, Intel Xeon).", "r²SCAN+rVV10 relaxation of the stack in our DFT code, 16 runs (164 atoms): 98 to 241 s each on 16 vCPUs (AMD EPYC, Intel Xeon)."]}